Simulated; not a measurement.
{"formula": "Na3SbS4", "space_group": "I-42m", "property": "relaxed structure and ground state", "method": {"name": "BLYP", "program": "dft", "in_general": "The crystal is relaxed with density functional theory in a plane-wave PAW code, using BLYP, a GGA functional, with spin. DFT starts from a learned potential's guess (PET-MAD or PET-OMat) where that lies near the starting structure, and from the starting structure too where the guess goes far. A few collinear magnetic orders are tried wherever a moment survives, and the relaxation keeps the starting symmetry unless such an order lowers it. All this is at 0 K, for perfectly ordered crystals, without zero-point energy, spin–orbit coupling, a Hubbard U or long-range dispersion forces."}, "values": {"volume_Å3_per_atom": 28.05, "density_g_per_cm3": 2.36, "formation_energy_eV_per_atom": -0.828, "band_gap_eV": 1.76, "least_direct_gap_eV": 1.84, "magnetic_order": "none"}, "structure": {"cell": {"a": 7.603, "c": 7.763}, "sites": [["Na", "2a", 0, 0, 0], ["Na", "4d", 0, 0.5, 0.25], ["Sb", "2b", 0, 0, 0.5], ["S", "8i", 0.179, 0.179, 0.3166]], "relaxed_in": "BLYP", "starting_structure": "a measured one from the Crystallography Open Database", "before_relaxation": {"space_group": "P-42_1c", "cell": {"a": 7.165, "c": 7.29}, "sites": [["Na", "2a", 0, 0, 0], ["Na", "4d", 0, 0.5, 0.0601], ["Sb", "2b", 0, 0, 0.5], ["S", "8e", 0.1724, 0.2056, 0.3171]]}}, "measured": ["The calculation began from the structure of COD 4518779 (Gamo et al., ACS Applied Energy Materials, 2021, doi:10.1021/acsaem.1c00927)."], "notes_on_the_results": {"notes": ["Relaxed Na₃SbS₄: space group I-42m, 8 atoms in the primitive cell, 28.05 Å³ per atom, 2.36 g/cm³", "The crystal began in space group P-42_1c with 16 atoms in the primitive cell, and ended within 0.03 Å of this higher symmetry.", "Neighbours: Na1 has 8 S (4 at 3.12 and 4 at 3.73 Å) [NaS₈ triangular dodecahedron]. Na2 has 4 S at 2.84 Å [NaS₄, with angles of 92 and 159°]. Sb has 4 S at 2.39 Å [SbS₄ tetrahedron]. S has 1 Sb at 2.39 Å and 4 Na (2 at 2.84, 1 at 3.12 and 1 at 3.73 Å). The shortest Na–Na distance is 3.88 Å and Na–Sb 3.88 Å.", "DFT ends in this structure from a learned potential's guess, which lay near the starting structure.", "Formation energy: −0.828 eV per atom, from bcc Na (space group Im-3m), rhombohedral Sb (space group R-3m) and orthorhombic S₈ (space group Fddd).", "Magnetism: no moments survive from a start with parallel spins.", "Band gap (BLYP): 1.76 eV, indirect, from the zone-boundary point k = (0, 0, 1) to Γ. The least direct gap is 1.84 eV, at the zone-boundary point k = (0, 0, 1). Here k is in the reciprocal axes of the conventional cell."]}, "run_times": {"this_calculation": ["BLYP single point, 3 runs: from 5 s (8 atoms, 45 k-points, spin-polarised) to 11 s (16 atoms, 36 k-points, spin-polarised) on 4 vCPUs (AMD EPYC), summing to 21 s.", "BLYP relaxation, 3 runs: from 4 s (8 atoms, 45 k-points, 2 steps) to 27 s (16 atoms, 36 k-points, 10 steps) on 4 vCPUs (AMD EPYC), summing to 38 s.", "BLYP relaxation (16 atoms, 5×5×5 k-mesh, 2 steps): 7 s on 16 vCPUs (AMD EPYC).", "BLYP single point with band energies, 2 runs (8 atoms, 45 k-points): 4 s (bands at 6 k-points) and 6 s (bands at 36 k-points) on 4 vCPUs (AMD EPYC).", "Together these used 6.5 vCPU-minutes."]}}